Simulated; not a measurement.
{"formula": "Yb2CdGe2", "space_group": "P4/mbm", "property": "Bader charges", "method": {"name": "r²SCAN, with Bader's analysis of the density", "program": "our DFT code", "known_error": "In our tests on over 100 crystals, our DFT code's and VASP's mean charges of an element differed by 0.01 e in the median, and by about 0.3 e at most, in perchlorates, where our DFT code's match a calculation with all the electrons."}, "notes": ["A Bader charge is not an oxidation state: in a salt it's usually smaller, and in an alloy it also counts how the atoms share the space.", "Our own script averages the atoms' charges, and gives any maximum of the density on a bond between two like atoms of a non-metal or metalloid to those atoms.", "Electrons between the atoms, as in an electride, count as an atom's unless the density has a maximum there.", "The values leave out spin–orbit coupling.", "The remaining notes are on the crystal's structure and ground state.", "r²SCAN binds trivalent Yb too weakly, by about 0.6 eV for each Yb atom beyond its usual error, and divalent YbCl₂ by 0.4, in our tests against measurement. It also puts Yb's filled 4f levels too high, which narrows the gap of a compound of divalent Yb or closes it."], "caution": "The crystal's structure or ground state is in some doubt; see the notes after the results.", "values": {"mean_charges_e": {"Yb": 1.36, "Cd": -0.34, "Ge": -1.19}, "mean_basin_volumes_Å3": {"Yb": 17.1, "Cd": 26.3, "Ge": 25.9}}, "structure": {"cell": {"a": 7.271, "c": 4.251}, "sites": [["Yb", "4g", 0.175, 0.675, 0], ["Cd", "2b", 0, 0, 0.5], ["Ge", "4h", 0.3782, 0.8782, 0.5]], "relaxed_in": "r²SCAN", "starting_structure": "a calculated one from the Materials Project"}, "ground_state": {"method": "r²SCAN", "program": "our DFT code", "energy_above_hull_meV_per_atom": 20, "magnetic_order": "none"}, "notes_on_the_results": {"notes": ["The remaining notes are on the crystal's structure and ground state.", "Spin–orbit coupling takes the ground state's density of states at the Fermi level from 0.83 to 2.27 per eV per atom. So large a change may come from a sharp peak, and is then unreliable."]}, "run_times": {"this_property": ["Our DFT code, r²SCAN single point with Bader charges (10 atoms, 384 k-points): 42 s on 4 vCPUs (AMD EPYC)."]}}